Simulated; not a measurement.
{"formula": "Ca2Ir2Al", "space_group": "Immm", "property": "plasma frequency and Fermi velocity", "method": {"name": "r²SCAN", "program": "The DFT code and BoltzTraP2 26.3.1", "known_error": "In our tests on 28 metals, its plasma frequencies missed the measured ones by 13% in the median and were mostly too high, most of all in the magnets Fe and FeSn, at 1.7 and 2.6 times the measured."}, "notes": ["BoltzTraP2 interpolated the bands from 330 irreducible k-points. The sums over the Fermi surface are at 300 K, without spin–orbit coupling. The plasma frequency is Drude's, unscreened. All electrons are taken to have one mean free path λ, which isn't calculated. Correlations that make electrons heavier are left out."], "structure": {"cell": {"a": 3.966, "b": 5.694, "c": 9.042}, "sites": [["Ca", "4i", 0, 0, 0.2961], ["Ir", "4g", 0, 0.2717, 0], ["Al", "2b", 0, 0.5, 0.5]], "relaxed_in": "r²SCAN", "starting_structure": "a calculated one from the Open Quantum Materials Database"}, "values": {"plasma_frequency_eV": 4.11, "rms_fermi_velocity_1e5_m_per_s": 6.5, "resistivity_times_mean_free_path_1e-16_ohm_m2": 20.1, "lowest_plasma_frequency_eV": 2.82, "highest_plasma_frequency_eV": 4.7, "resistivity_times_mean_free_path_along_best_axis_1e-16_ohm_m2": 16.7, "resistivity_times_mean_free_path_along_worst_axis_1e-16_ohm_m2": 32.6}, "ground_state": {"method": "r²SCAN", "program": "dft", "energy_above_hull_meV_per_atom": 0, "magnetic_order": "none"}, "notes_on_the_results": {"notes": ["The plasma frequency is 4.70 eV along a, 4.56 along b and 2.82 along c, with a root mean square of 4.11. On their own k-mesh, these sums have 0.31 states per eV and atom at the Fermi level.", "The resistivity times λ is 16.7 × 10⁻¹⁶ Ω m² along a, 17.1 along b and 32.6 along c, with a harmonic mean of 20.1.", "The remaining notes are on the crystal's structure and ground state.", "Spin–orbit coupling takes the ground state's density of states at the Fermi level from 0.33 to 0.42 per eV per atom."]}, "run_times": {"this_property": ["r²SCAN single point with band energies, 3 runs (5 atoms, 480 k-points): from 15 s (bands at 136 k-points) to 21 s (bands at 320 k-points) on 4 vCPUs (AMD EPYC), summing to 53 s.", "BoltzTraP2, band interpolation and Boltzmann transport, 2 runs (5 atoms, 4 bands): 6 s (330 irreducible k-points) and 7 s (136 irreducible k-points) on 4 vCPUs (AMD EPYC).", "Together these used 4.4 vCPU-minutes."]}}